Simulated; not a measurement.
{"formula": "Li2PO2N", "space_group": "Cmc2_1", "property": "second-order optical susceptibility", "method": {"name": "r²SCAN perturbation theory to third order, for the electrons at low frequency with the ions held", "program": "The DFT code for the response for the crystal's structure, with our own scripts for the figures over directions", "known_error": "In our tests on 17 crystals with gaps over 1.5 eV in r²SCAN, a main entry was typically 15% from the one measured with infrared light and at worst 3 times it, in NaNO₂, and small entries were far rougher."}, "notes": ["The response has local fields but no excitons, and keeps r²SCAN's own gap, which is about 6.5 eV on its k-mesh, though a mesh can miss the band edges.", "d is half of χ⁽²⁾, in Voigt's notation with x, y and z along a, b and c. Symmetry, and Kleinman's at low frequency, gives the entries that aren't listed, and all change sign in the inverted crystal.", "A powder's d is Kurtz and Perry's root mean square over orientations, which ignores phase matching. The largest d is a size, without its sign.", "Miller's ratio is the powder's d over the cube of the mean linear susceptibility.", "The remaining notes are on the crystal's structure and ground state.", "The gap in r²SCAN is typically 20 to 30% too narrow, by our tests."], "values": {"powder_d_pm_per_V": 0.51, "largest_d_with_pump_and_harmonic_polarised_alike_pm_per_V": 0.74, "light_polarised_for_that_d": "at θ = 58° from z and φ = 90° from x", "d_pm_per_V": {"d32": -0.7, "d33": 0.38, "d31": -0.35}, "refractive_indices_for_light_polarised": {"along a": 1.636, "along b": 1.68, "along c": 1.757}, "miller_ratio_pm_per_V": 0.08}, "structure": {"cell": {"a": 9.012, "b": 5.384, "c": 4.701}, "sites": [["Li", "8b", 0.1663, 0.1585, 0], ["P", "4a", 0, 0.3448, 0.498], ["O", "8b", 0.1397, 0.1931, 0.4158], ["N", "4a", 0, 0.385, 0.8423]], "relaxed_in": "r²SCAN", "starting_structure": "a calculated one from the Materials Project"}, "ground_state": {"method": "r²SCAN", "program": "dft", "energy_above_hull_meV_per_atom": 0, "magnetic_order": "none"}, "notes_on_the_results": {"notes": ["The structure was relaxed with older ones."]}, "run_times": {"this_property": ["r²SCAN DFPT Raman tensors and χ⁽²⁾ with their ground state (12 atoms, 36 k-points, further k-points of its own for the field's response): 64 s on 16 vCPUs (Intel Xeon)."]}}